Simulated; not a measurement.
{"formula": "TiPd3", "space_group": "P6_3/mmc", "property": "relaxed structure and ground state", "method": {"name": "LAK", "program": "VASP 6.6.1", "in_general": "The crystal is relaxed with density functional theory in VASP, a plane-wave PAW code, using LAK, a meta-GGA functional, with spin. DFT starts from a learned potential's guess (PET-MAD or PET-OMat) where that lies near the starting structure, and from the starting structure too where the guess goes far. A few collinear magnetic orders are tried wherever a moment survives, and the relaxation keeps the starting symmetry unless such an order lowers it. All this is at 0 K, for perfectly ordered crystals, without zero-point energy, spin–orbit coupling, a Hubbard U or long-range dispersion forces. VASP gives the energies, forces and stresses, and our own optimiser moves the atoms and the cell, with the stress corrected for the finite cutoff."}, "structure": {"cell": {"a": 5.617, "c": 9.174}, "sites": [["Ti", "2a", 0, 0, 0], ["Ti", "2c", "1/3", "2/3", 0.25], ["Pd", "6g", 0.5, 0, 0], ["Pd", "6h", 0.8345, 0.669, 0.25]], "relaxed_in": "LAK", "starting_structure": "a calculated one from the Materials Project", "before_relaxation": {"space_group": "P6_3/mmc", "cell": {"a": 5.514, "c": 8.99}, "sites": [["Ti", "2a", 0, 0, 0], ["Ti", "2c", "1/3", "2/3", 0.25], ["Pd", "6g", 0.5, 0, 0], ["Pd", "6h", 0.8335, 0.667, 0.25]]}}, "values": {"volume_Å3_per_atom": 15.66, "density_g_per_cm3": 9.73, "formation_energy_eV_per_atom": -0.505, "band_gap_eV": 0.0, "magnetic_order": "none"}, "notes_on_the_results": {"notes": ["Relaxed TiPd₃: space group P6_3/mmc, 16 atoms in the primitive cell, 15.66 Å³ per atom, 9.73 g/cm³", "Neighbours: Ti1 has 12 Pd (6 at 2.80 and 6 at 2.81 Å) [cuboctahedron]. Ti2 has 12 Pd at 2.81 Å [anticuboctahedron]. Pd1 has 4 Ti at 2.81 Å and 8 Pd at 2.81 Å [cuboctahedron]. Pd2 has 8 Pd (2 at 2.79, 4 at 2.81 and 2 at 2.83 Å) and 4 Ti (2 at 2.80 and 2 at 2.81 Å) [anticuboctahedron]. The shortest Ti–Ti distance is 3.97 Å.", "Formation energy: −0.505 eV per atom, from ω-Ti (space group P6/mmm, ferrimagnetic in LAK, unlike the real metal; LAK puts this form 16 meV per atom lower than hcp Ti) and fcc Pd (space group Fm-3m, ferromagnetic in LAK, unlike the real metal).", "Magnetism: no moments. No lower state came from starting with parallel spins.", "Band gap (LAK): none, so it is a metal. The density of states at the Fermi level, averaged over about 0.1 eV, is 0.32 per eV per atom."]}, "run_times": {"this_calculation": ["VASP, LAK single point, 3 runs (16 atoms, light settings): from 10 min (32 k-points, spin-polarised) to 25 min (144 k-points, spin-polarised) on 4 vCPUs (AMD EPYC), summing to 49 min.", "VASP, LAK single point (16 atoms, 245 k-points): 5.5 min on 16 vCPUs (Intel Xeon).", "The learned potential PET-OMat, finite-difference Hessian to precondition DFT's relaxation, 2 runs (16 atoms): 9 s each on 4 vCPUs (AMD EPYC).", "VASP, LAK relaxation, 2 runs (16 atoms): 14 min (245 k-points, 3 steps) and 19 min (144 k-points, 4 steps) on 16 vCPUs.", "VASP, LAK single point with band energies (16 atoms, 245 k-points, bands at 64 k-points): 22 min on 16 vCPUs (Intel Xeon).", "Together these used 19 vCPU-hours."]}}